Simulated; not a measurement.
{"formula": "RbWO(P2O7)", "space_group": "P2_1/c", "property": "lattice thermal conductivity", "of": {"temperature_K": 300}, "method": {"name": "the phonons' Boltzmann equation with three-phonon, four-phonon and isotope scattering but none by spins, and wave-like tunnelling between branches, on forces from r²SCAN+U", "program": "The DFT code, and phono3py 4.13, with our own scripts for the force constants, the four-phonon rates and the isotopes' scattering", "known_error": "In our test of r²SCAN near 300 K on 44 crystals that are bonded in three dimensions, it lay typically 13% above single crystals' measured values and 50% above polycrystals', and one in ten was off by a factor of 2. None of those was a metal or a magnet, or held hydrogen. Our first tests had four-phonon rates from the quartic constants alone. With this record's method, on r²SCAN's or r²SCAN+rVV10's forces from the DFT code, 68 crystals' conductivities near 300 K lay a median of 12% above their measured values, and missed them by a factor of 1.3 on average. Most of those have no molecular ion."}, "notes": ["The crystal is taken as perfectly ordered, and any mixing of its elements on one kind of site, as in a solid solution, would usually lower the conductivity, and greatly if their masses differ widely.", "The conductivity is a mean over directions, for the perfect lattice as it is at 0 K, whether or not that survives to this temperature.", "The force constants were fitted to the forces in 70 randomly displaced supercells, with Born charges found by perturbation theory with PBEsol+U, on the crystal as relaxed in that, with a U of 6.2 eV on W.", "The forces are those of the ferromagnetic state that was calculated, at 0 K. Heat that the spins carry is left out, and so is their scattering of phonons. That scattering would lower the lattice's part, above all where the spins are disordered. In our test at 300 K, MnF₂, MnO and MnTe, and NiO and Fe₂O₃ with a U, came out at 0.7 to 1.4 times their measured conductivities, but Cr₂O₃ at 3.4 times.", "The strongest bonds set the cubic forces' share, which says little of a loosely held atom.", "The carriers' medians are weighted by the heat that each mode carries, and that of the free path needn't be the product of the other two. These medians follow whichever modes still carry the heat, so more scattering can raise them.", "The carriers' speed along a direction is only its part that way, and the figures that name no direction are of the mean.", "Branches are counted from the lowest at each wavevector.", "The phonons' mesh has 81 wavevectors, and a listed mode's share of the heat is that of all its equivalent wavevectors together. The modes nearest Γ also stand for the longer waves that the mesh misses, so their shares, and those of the lowest frequencies, depend on the mesh.", "Tunnelling between branches is in the conductivity, and is left out of the shares of the heat and of the medians.", "The heat capacity and the diffusivity too are the vibrations' alone.", "Wavevectors q are in the reciprocal axes of the conventional cell.", "The values leave out spin–orbit coupling.", "The remaining notes are on the crystal's structure and ground state.", "The gap in r²SCAN+U may be too narrow, but a U on Mo or W can also open a gap in a crystal that is really a metal.", "The magnetic orders were compared without spin–orbit coupling, which is strong on W, and can change which is lowest.", "r²SCAN+U can choose the wrong magnetic order, or give one to a crystal that really has none.", "A U can give moments to a compound with one d electron that really has none, as it does the metal SrVO₃, and VO₂, whose ions really pair."], "caution": "The crystal's structure or ground state is in some doubt; see the notes after the results.", "structure": {"cell": {"a": 5.105, "b": 11.981, "c": 12.77, "beta": 112.93}, "sites": [["Rb", "4e", 0.2041, 0.1229, 0.4646], ["W", "4e", 0.4142, 0.1059, 0.174], ["P", "4e", 0.1023, 0.7064, 0.8336], ["P", "4e", 0.1189, 0.0721, 0.8744], ["O", "4e", 0.0625, 0.2012, 0.1363], ["O", "4e", 0.0838, 0.1833, 0.8002], ["O", "4e", 0.1421, 0.6031, 0.9018], ["O", "4e", 0.1796, 0.5366, 0.639], ["O", "4e", 0.252, 0.5158, 0.3255], ["O", "4e", 0.2993, 0.1098, 0.9929], ["O", "4e", 0.3863, 0.7483, 0.3359], ["O", "4e", 0.4832, 0.6023, 0.1819]], "relaxed_in": "r²SCAN+U (U = 3 eV on W)", "starting_structure": "a calculated one from the Materials Project"}, "values": {"conductivity_W_per_m_K": 0.99, "conductivity_by_axis_W_per_m_K": {"a": 1.4, "b": 0.92, "c": 0.8}, "principal_conductivities_W_per_m_K": [0.68, 0.92, 1.4], "isotopically_pure_conductivity_W_per_m_K": 1.0, "conductivity_in_100_nm_grains_W_per_m_K": 0.92, "conductivity_by_axis_within_one_100_nm_grain_W_per_m_K": {"a": 1.3, "b": 0.85, "c": 0.76}, "frequency_below_which_heat_is_carried_in_100_nm_grains_cm-1": {"50%": 52, "90%": 360}, "percent_of_heat_by_the_lowest_three_branches_in_100_nm_grains": 34, "lattice_thermal_diffusivity_mm2_per_s": 0.53, "isochoric_heat_capacity_MJ_per_m3_K": 1.86, "heat_carriers": {"median_free_path_nm": 4.6, "median_speed_km_per_s": 1.6, "median_lifetime_ps": 3.5, "percent_of_heat_capacity_that_carries_half_the_heat": 1.8}, "heat_carriers_along_the_best_direction": {"median_speed_km_per_s": 1.3, "median_lifetime_ps": 2.9, "percent_of_heat_capacity_that_carries_half_the_heat": 1.6}, "heat_carriers_along_the_worst_direction": {"median_speed_km_per_s": 0.91, "median_lifetime_ps": 3.6, "percent_of_heat_capacity_that_carries_half_the_heat": 1.0}, "frequency_below_which_heat_is_carried_cm-1": {"50%": 47, "90%": 345}, "percent_of_heat_by_frequency_cm-1": {"0 to 100": 71, "100 to 200": 11, "200 to 300": 7, "300 to 400": 4, "400 to 500": 1, "500 to 600": 1, "600 to 700": 0, "over 700": 5}, "percent_of_heat_by_branch": {"1": 13, "2": 13, "3": 11, "4": 13, "5": 3, "6": 3, "7 to 144": 44}, "modes_that_carry_the_most_heat": [{"branch": 4, "at": "q = (1/9, 0, 0)", "equivalent_wavevectors": 2, "frequency_cm-1": 31, "speed_km_per_s": 3.7, "lifetime_ps": 9.9, "percent_of_heat": 4.3}, {"branch": 4, "at": "q = (0, 1/3, 0)", "equivalent_wavevectors": 2, "frequency_cm-1": 40, "speed_km_per_s": 3.9, "lifetime_ps": 6.0, "percent_of_heat": 4.1}, {"branch": 2, "at": "q = (1/9, 0, 0)", "equivalent_wavevectors": 2, "frequency_cm-1": 22, "speed_km_per_s": 2.8, "lifetime_ps": 12, "percent_of_heat": 3.1}, {"branch": 3, "at": "q = (0, 1/3, 0)", "equivalent_wavevectors": 2, "frequency_cm-1": 27, "speed_km_per_s": 2.6, "lifetime_ps": 9.7, "percent_of_heat": 3.1}, {"branch": 2, "at": "q = (1/9, 1/3, −1/3)", "equivalent_wavevectors": 4, "frequency_cm-1": 34, "speed_km_per_s": 2.2, "lifetime_ps": 6.9, "percent_of_heat": 2.4}, {"branch": 2, "at": "q = (1/9, 0, −1/3)", "equivalent_wavevectors": 2, "frequency_cm-1": 23, "speed_km_per_s": 2.5, "lifetime_ps": 9.4, "percent_of_heat": 2.3}, {"branch": 1, "at": "q = (1/9, 0, 0)", "equivalent_wavevectors": 2, "frequency_cm-1": 17, "speed_km_per_s": 2.2, "lifetime_ps": 14, "percent_of_heat": 2.3}, {"branch": 2, "at": "q = (0, 0, 1/3)", "equivalent_wavevectors": 2, "frequency_cm-1": 21, "speed_km_per_s": 2.2, "lifetime_ps": 9.1, "percent_of_heat": 1.9}], "heat_capacity_weighted_anharmonic_linewidth_percent_of_frequency": 2.8, "cubic_forces_at_classical_thermal_displacements_percent_of_harmonic": 14, "four_phonon_percent_of_heat_carrying_phonons_scattering": 14, "tunnelling_percent_of_conductivity": 32}, "ground_state": {"method": "r²SCAN+U", "program": "dft", "energy_above_hull_meV_per_atom": 0, "magnetic_order": "ferromagnetic", "kind_of_order_is_decided_in_this_method": false}, "notes_on_the_results": {"notes": ["The isotopes' scattering is by Tamura's formula, with each atom's density of modes from our own sum over 6,944 wavevectors, in place of phono3py's widths.", "The four-phonon rates are our own sum of the golden rule. Beside the quartic constants, their amplitude has the cubic ones in second order, which cancel much of the quartic term where stiff bonds swing.", "Resonances, which the three-phonon rates already count, are subtracted from the four-phonon ones, and a rate that then falls below zero is set to zero.", "The direction of the lowest principal value lies 1° from the normal to a and b.", "The conductivity may not be converged, since the mesh of phonons has only 81 wavevectors.", "The conductivity would be 12% higher without four-phonon scattering, and 1% lower in the relaxation-time approximation.", "Our own correction for the longest sound waves, which phono3py's mesh samples poorly, gives 10% of the conductivity.", "The grains' walls are taken to scatter every phonon. The conductivity in grains includes 0.32 W/(m K) of tunnelling, which was calculated again with the walls' scattering added to the modes' widths. The values by axis within one grain include tunnelling.", "Tunnelling isn't calculated again for the mean values without four-phonon scattering and with one isotope of each element, but is held at 0.32 W/(m K).", "By the fitted force constants, the lowest optical mode at Γ is 26 cm⁻¹, with 37% of its kinetic energy on Rb, 29% on W and 26% on O; and the lowest mode of the waves that double the cell, at q = (0, 1/2, 0), is 20 cm⁻¹, with 31% of its kinetic energy on O, 30% on W, 28% on Rb and 11% on P. Under 40 cm⁻¹ the fit can be off by tens of cm⁻¹, and can hide a weak instability. A mode can be low because its atoms are heavy, so these shares needn't show which atom is held most loosely.", "A separate calculation of its harmonic spectrum, by frozen waves, found no imaginary mode at its own wavevectors.", "The remaining notes are on the crystal's structure and ground state.", "The magnetic order is undecided, since the lowest states are too close to rank with confidence.", "The gap depends on the order: in r²SCAN+U and on the same k-points, another state, with opposed spins and no net moment, has a gap that is 0.27 eV wider."]}, "run_times": {"this_property": ["Drawing of randomly displaced supercells: 6 s on 4 vCPUs (AMD EPYC).", "r²SCAN+U single point, 74 runs (spin-polarised): from 13 s (144 atoms, 1 k-point) to 5.9 min (240 atoms, 3 k-points) on 16 vCPUs, summing to 75 min.", "PBEsol+U single point, 3 runs (48 atoms, spin-polarised): from 11 s to 32 s (both of those: 12 k-points) on 16 vCPUs, summing to 74 s.", "PBEsol+U search for the lowest filling of the orbitals (48 atoms, 4 k-points, spin-polarised, light settings): 8.8 min on 4 vCPUs (Intel Xeon).", "PBEsol+U relaxation (48 atoms, 12 k-points, spin-polarised, 10 steps): 41 s on 16 vCPUs (AMD EPYC).", "PBEsol+U single point with band energies, 3 runs (48 atoms, 72 k-points, spin-polarised): from 27 s (bands at 10 k-points) to 75 s (bands at 63 k-points) on 16 vCPUs (AMD EPYC), summing to 2.4 min.", "PBEsol+U DFPT permittivity and Born charges with their ground state (48 atoms, 12 k-points, further k-points of its own for the field's response, spin-polarised): 80 s on 16 vCPUs (AMD EPYC).", "phono3py and our own script, phonon Boltzmann transport with three-phonon scattering and randomly sampled four-phonon processes, after a fit of force constants to given forces (48 atoms, 81 three-phonon q-points): 36 min on 16 vCPUs (AMD EPYC).", "Together these used 32 vCPU-hours."]}}